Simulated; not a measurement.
{"formula": "CaF2", "space_group": "Fm-3m", "property": "relaxed structure and ground state", "method": {"name": "r²SCAN-L", "program": "VASP 6.6.1", "in_general": "The crystal is relaxed with density functional theory in VASP, a plane-wave PAW code, using r²SCAN-L, a meta-GGA functional that takes the density's Laplacian in place of the orbitals' kinetic energy, with spin. DFT starts from a learned potential's guess (PET-MAD or PET-OMat) where that lies near the starting structure, and from the starting structure too where the guess goes far. A few collinear magnetic orders are tried wherever a moment survives, and the relaxation keeps the starting symmetry unless such an order lowers it. All this is at 0 K, for perfectly ordered crystals, without zero-point energy, spin–orbit coupling, a Hubbard U or long-range dispersion forces. VASP gives the energies, forces and stresses, and our own optimiser moves the atoms and the cell, with the stress corrected for the finite cutoff. With moments it converges badly in VASP at these settings. In our tests on 16 small magnets a tenth of its runs failed, and only four crystals had a result after four or more hours on 16 CPUs. Four elements that it doesn't take here converged in it to energies that seem too low by over 0.1 eV per atom, and a compound could do the same.", "caveats": ["In our tests this functional took one or more elements, which it isn't run on, to energies that seem too low by over 0.1 eV per atom. A compound could do the same."]}, "values": {"volume_Å3_per_atom": 13.38, "density_g_per_cm3": 3.23, "formation_energy_eV_per_atom": -4.078, "band_gap_eV": 7.56, "least_direct_gap_eV": 7.81, "magnetic_order": "none"}, "structure": {"cell": {"a": 5.435}, "sites": [["Ca", "4a", 0, 0, 0], ["F", "8c", 0.25, 0.25, 0.25]], "relaxed_in": "r²SCAN-L", "starting_structure": "a measured one from the Crystallography Open Database", "before_relaxation": {"space_group": "Fm-3m", "cell": {"a": 5.463}, "sites": [["Ca", "4a", 0, 0, 0], ["F", "8c", 0.25, 0.25, 0.25]]}}, "measured": ["Measured at 298 K: a = 5.463 Å (Schreyer et al., Journal of Applied Crystallography, 2014; COD 2300449). The relaxed volume is 1.5% smaller."], "notes_on_the_results": {"notes": ["Relaxed CaF₂: space group Fm-3m, 3 atoms in the primitive cell, 13.38 Å³ per atom, 3.23 g/cm³", "Neighbours: Ca has 8 F at 2.35 Å [CaF₈ cube]. F has 4 Ca at 2.35 Å. The shortest Ca–Ca distance is 3.84 Å.", "Formation energy: −4.078 eV per atom, from fcc Ca (space group Fm-3m) and F₂ molecules.", "Magnetism: no moments survive from a start with parallel spins.", "Band gap (r²SCAN-L): 7.56 eV, indirect, from X to Γ. The least direct gap is 7.81 eV, at Γ."]}, "run_times": {"this_calculation": ["VASP, r²SCAN-L single point, 2 runs (3 atoms): 24 s (5×5×5 k-mesh, spin-polarised, light settings) and 31 s (8×8×8 k-mesh) on 4 vCPUs (AMD EPYC).", "The learned potential PET-OMat, finite-difference Hessian to precondition DFT's relaxation (3 atoms): 9 s on 4 vCPUs (AMD EPYC).", "VASP, r²SCAN-L relaxation (3 atoms, 5×5×5 k-mesh, 3 steps): 46 s on 4 vCPUs (AMD EPYC).", "VASP, r²SCAN-L single point with band energies (3 atoms, 6×6×6 k-mesh, bands at 80 k-points): 62 s on 4 vCPUs (AMD EPYC).", "Together these used 11 vCPU-minutes."]}}